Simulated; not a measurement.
{"formula": "Rb2Cd3ZnF12", "space_group": "R-3m", "property": "relaxed structure and formation energy", "method": {"name": "r²SCAN", "program": "dft", "known_error": "On oxides and halides in our tests, it missed measured formation enthalpies by 0.07 eV per atom and volumes by 1% on average. Its competing phases and elements may have used any of our builds. Put on one zero, their energies agreed within 0.13 meV per atom in nine of ten, but about one magnetic run in fifty ended in another state."}, "notes": ["The hull is built from a list of measured and predicted phases of these elements, in the same method. Most of those were relaxed by a learned potential and then loosely by DFT, which in a few left the potential's cell as it was.", "The states at the Fermi level are averaged over about 0.1 eV.", "A label such as F1 counts that element's sites, in the structure's order.", "The formation energy is relative to bcc Rb, hcp Cd, hcp Zn and F₂ molecules.", "Our list of phases has no other structure of this formula, so none was compared.", "Without a U, r²SCAN can turn an insulating oxide or halide with moments into a metal.", "r²SCAN can give a metal moments that are too large, or that the real one lacks, and can choose the wrong order."], "caution": "Some of these results are doubtful; see the notes after them.", "structure": {"cell": {"a": 7.745, "c": 18.785}, "sites": [["Rb", "6c", 0, 0, 0.3407], ["Cd", "9d", 0.5, 0, 0.5], ["Zn", "3a", 0, 0, 0], ["F", "18h", 0.1199, 0.8801, 0.9436], ["F", "18h", 0.1295, 0.8705, 0.2065]], "relaxed_in": "r²SCAN", "before_relaxation": {"source": "a calculated one from the Alexandria database", "space_group": "R-3m", "cell": {"a": 7.881, "c": 19.004}, "sites": [["Rb", "6c", 0, 0, 0.3452], ["Cd", "9d", 0.5, 0, 0.5], ["Zn", "3a", 0, 0, 0], ["F", "18h", 0.1216, 0.8784, 0.9437], ["F", "18h", 0.131, 0.869, 0.2061]]}}, "values": {"formation_energy_eV_per_atom": -2.315, "energy_above_hull_meV_per_atom": 67, "cohesive_energy_eV_per_atom": 3.24, "band_gap_eV": 0.0, "states_at_fermi_level_per_eV_per_atom": 0.24, "unenhanced_sommerfeld_coefficient_mJ_per_K2_per_mol_of_atoms": 0.57, "density_g_per_cm3": 4.09, "volume_Å3_per_atom": 18.07, "magnetic_order": "ferromagnetic", "kind_of_order_is_decided_in_this_method": true, "net_moment_μB_per_formula_unit": 2.0, "dimensions_of_bonding": 3, "is_polar": false, "nearest_neighbours_Å": {"Zn–F": 1.93, "Cd–F": 2.16, "Rb–F": 3.06}, "neighbours": {"Rb": "9 F (3 at 3.06, 3 at 3.10 and 3 at 3.54 Å) [6 more F at 4.03 Å]", "Cd": "6 F (2 at 2.16 and 4 at 2.17 Å) [CdF₆ octahedron, angles 82 to 98°]", "Zn": "6 F at 1.93 Å [ZnF₆ octahedron]", "F1": "1 Zn at 1.93 Å, 1 Cd at 2.16 Å (Zn–F–Cd 140°) and 1 Rb at 3.10 Å", "F2": "2 Cd at 2.17 Å (127° apart) and 2 Rb at 3.06 and 3.54 Å"}, "shortest_distances_of_other_pairs_Å": {"Cd–Zn": 3.85, "Cd–Cd": 3.87, "Rb–Cd": 3.96}, "lowest_mixture_of_other_formulas": [{"formula": "CdF2", "space_group": "Fm-3m", "share_of_atoms": 0.5, "formation_energy_eV_per_atom": -2.495, "structure_is_from": "the Materials Project"}, {"formula": "Rb2ZnF5", "space_group": "P4/mmm", "share_of_atoms": 0.444, "formation_energy_eV_per_atom": -2.545, "structure_is_from": "Alexandria"}, {"formula": "F2", "space_group": "C2/c", "share_of_atoms": 0.056, "formation_energy_eV_per_atom": -0.048, "structure_is_from": "the Materials Project"}], "energy_above_that_mixture_meV_per_atom": 67}, "notes_on_the_results": {"notes": ["DFT reaches this structure both by itself and after a learned potential has taken the relaxation's first steps. No distortion of lower symmetry was looked for, except any that an order of spins or orbitals brings, so the crystal may be unstable against one.", "Through its 6 F, Cd shares corners with 4 Cd (Cd–F–Cd 127°) and 2 Zn. Through its 6 F, Zn shares corners with 6 Cd. That count leaves out Rb.", "The Zn ions lie on a symmetry axis and, by a rough count from the net moment, may have their d level partly filled. Uniform strains that split it led to no clearly lower state, but no run started from a Jahn–Teller distortion that alternates from ion to ion. So r²SCAN could have missed a gap that needs such a distortion, or an order of the orbitals or charges.", "Its Fermi level lies about 0.5 eV below a gap of about 4.4 eV, with 2 holes between them for every 18 atoms."]}, "run_times": {"relaxation_and_ground_state": ["The learned potential PET-MAD, first guess at the structure, which DFT may not use (18 atoms): 15 s on 4 vCPUs (AMD EPYC).", "r²SCAN single point, 5 runs (18 atoms): from 11 s (108 k-points, light settings) to 17 s (98 k-points, spin-polarised, light settings) on 4 vCPUs, summing to 71 s.", "r²SCAN single point, 13 runs (spin-polarised): from 12 s (18 atoms, 108 k-points, light settings) to 5.1 min (72 atoms, 128 k-points) on 16 vCPUs (Intel Xeon), summing to 12 min.", "r²SCAN relaxation, 4 runs (spin-polarised): from 18 s (18 atoms, 50 k-points, 4 steps) to 5.0 min (72 atoms, 36 k-points, 9 steps) on 16 vCPUs (Intel Xeon), summing to 7.3 min.", "r²SCAN single point with band energies, 2 runs (18 atoms, 8×8×8 k-mesh, spin-polarised): 26 s (bands at 3 k-points) and 88 s (bands at 101 k-points) on 16 vCPUs (Intel Xeon).", "Together these used 5.8 vCPU-hours."]}}